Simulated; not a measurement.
{"formula": "Sr2YGaS5", "space_group": "Cmc2_1", "property": "spontaneous polarisation and its reversal", "method": {"name": "r²SCAN, by the Berry phase along a path from a relaxed non-polar structure, at 0 K", "program": "The DFT code, with our own scripts for that structure, the path, the branch and the barrier", "known_error": "In our tests on 22 ferroelectric phases, the polarisation at 0 K was typically 28% from the one measured at finite temperature and usually too high, by half or more in all five with barriers under 5 meV per atom. At worst it was 6.6 times the measured one in SrBi₂Ta₂O₉ and 3.5 times in Sn₂P₂S₆, or 1.9 and 2.3 times other published values, which we took up only after seeing those misses. No measurement tests the barrier or the field."}, "notes": ["The polarisation is the change from the reference, a non-polar structure halfway to the reversed crystal, on the one branch that the Berry phase follows over 6 points of a path from there to the crystal, which are interpolated and not relaxed. It is the charge that this route carries, and one that moves other atoms, or turns whole molecules, can give another size or the opposite sign.", "The reference was relaxed with its symmetry held, and is given with its own axes, origin and order of sites.", "The ideal field comes from the path's steepest slope of the energy against the polarisation, with the whole crystal turning over at once. Real crystals switch at far lower fields, by moving the walls between domains, if they don't break down first.", "The search went on to far references, which take a large shear, or a shift of over 1.2 Å for some atom or 0.56 Å as a root mean square.", "References were sought only in the crystal's primitive cell. An antipolar order that needs a larger cell wasn't tried, and could lie far lower, even below the crystal.", "The remaining notes are on the crystal's structure and ground state.", "The gap in r²SCAN is typically 20 to 30% too narrow, by our tests."], "caution": "Some of these results are doubtful; see the notes after them.", "structure": {"cell": {"a": 3.94, "b": 17.787, "c": 12.364}, "sites": [["Sr", "4a", 0, 0.1158, 0], ["Sr", "4a", 0, 0.126, 0.3568], ["Y", "4a", 0, 0.2069, 0.6545], ["Ga", "4a", 0, 0.4439, 0.2515], ["S", "4a", 0, 0.0438, 0.6482], ["S", "4a", 0, 0.2935, 0.0069], ["S", "4a", 0, 0.319, 0.3097], ["S", "4a", 0, 0.3542, 0.6755], ["S", "4a", 0, 0.4975, 0.9094]], "relaxed_in": "r²SCAN", "starting_structure": "a calculated one from the Alexandria database"}, "values": {"spontaneous_polarisation_μC_per_cm2": 32.3, "switching_barrier_upper_bound_meV_per_atom": 182, "polar_well_depth_upper_bound_meV_per_atom": 176, "ideal_switching_field_upper_bound_MV_per_cm": 91.8, "its_components_along_the_axes_μC_per_cm2": {"c": 32.3}, "quanta_between_branches_μC_per_cm2": {"c": 45.7}, "shifts_along_the_polarisation_Å": {"Sr1": 0.32, "Sr2": 0.13, "Y": -0.07, "Ga": 1.13, "S1": -0.15, "S2": -0.07, "S3": 0.03, "S4": 0.19, "S5": -0.01}, "reference_band_gap_eV": 0.5, "reference_energy_above_the_crystal_meV_per_atom": 176, "reference_structure": {"space_group": "Cmcm", "cell": {"a": 4.012, "b": 19.427, "c": 11.522}, "sites": [["Sr", "8f", 0, 0.4041, 0.0639], ["Y", "4c", 0, 0.7257, 0.25], ["Ga", "4c", 0, 0.0937, 0.25], ["S", "4a", 0, 0, 0], ["S", "4c", 0, 0.5383, 0.25], ["S", "4c", 0, 0.8557, 0.25], ["S", "8f", 0, 0.1821, 0.1028]]}}, "ground_state": {"method": "r²SCAN", "program": "dft", "energy_above_hull_meV_per_atom": 19, "magnetic_order": "none"}, "notes_on_the_results": {"notes": ["The shifts of the crystal's sites run from the reference to the crystal, and are measured from the mean of the S atoms. The largest shift in any direction is 1.31 Å, of Ga.", "The path has a hump, 71% of the way from the crystal to the reference. It may be far smaller or absent on a better path, and another route could be easier. Without the hump, the barrier would be the reference's own height.", "The path has a gap at every point that was calculated.", "A far one, in space group C2/c, lies 282 meV per atom above the crystal. It gives no polarisation, since it has no gap, or one under 0.15 eV, in r²SCAN (whose gaps are usually too narrow)."]}, "run_times": {"this_property": ["r²SCAN relaxation (18 atoms, 24 k-points, 11 steps): 86 s on 4 vCPUs (Intel Xeon).", "r²SCAN relaxation, 4 runs (18 atoms): from 8 s (81 k-points, 2 steps) to 56 s (240 k-points, 5 steps) on 16 vCPUs, summing to 99 s.", "r²SCAN single point (18 atoms, 80 k-points): 42 s on 4 vCPUs (Intel Xeon).", "r²SCAN single point (18 atoms, 240 k-points): 13 s on 16 vCPUs (AMD EPYC).", "r²SCAN single point with band energies (18 atoms, 80 k-points, bands at 69 k-points): 10 s on 16 vCPUs (AMD EPYC).", "r²SCAN single point with band energies (18 atoms, 80 k-points, bands at 4 k-points): 49 s on 4 vCPUs (Intel Xeon).", "r²SCAN single point with Berry-phase polarisation, 6 runs (18 atoms, 147 k-points): 12 to 26 s each on 16 vCPUs (Intel Xeon), summing to 1.8 min.", "Together these used 73 vCPU-minutes."]}}